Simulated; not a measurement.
{"formula": "PtF4", "space_group": "P2_12_12_1", "property": "spin–orbit splittings at the band edges", "method": {"name": "r²SCAN with spin–orbit coupling", "program": "dft", "known_error": "In our tests on 11 semiconductors with no atom heavier than tellurium, r²SCAN's split-off energies were typically 5% under the measured ones (in Carrier and Wei, arXiv:cond-mat/0403409), while its gaps are usually too narrow, and its spin splittings have had only one test against measurement (Sakano et al., arXiv:1205.3005)."}, "notes": ["The bands, and so the gap, were made self-consistent with spin–orbit coupling, with no atom moved.", "Coordinates of k are in the reciprocal axes of the conventional cell.", "The remaining notes are on the crystal's structure and ground state.", "In our tests on compounds of Rh, Ir, Pd, Pt or Au with oxygen or a halogen, the gap in r²SCAN was typically 30 to 50% narrower than HSE06's, which may itself be too wide.", "With spin–orbit coupling a gap in r²SCAN is usually too narrow, so it needn't be nearer the real one than the gap without."], "caution": "Some of these results are doubtful; see the notes after them.", "values": {"r²SCAN_gap_without_the_coupling_eV": 1.54, "r²SCAN_gap_with_the_coupling_eV": 1.4, "valence_top_at": "near k = (0, 0.38, 0)", "conduction_bottom_at": "near k = (0, 0.04, 0)", "valence_spin_splitting_meV": 57, "valence_spin_splitting_coefficient_α_eV_Å": 0.2, "conduction_spin_splitting_meV": 9, "conduction_spin_splitting_coefficient_α_eV_Å": 0.09}, "structure": {"cell": {"a": 5.485, "b": 4.946, "c": 9.224}, "sites": [["Pt", "4a", 0.117, 0.0922, 0.1295], ["F", "4a", 0.0897, 0.7679, 0.5302], ["F", "4a", 0.1147, 0.7772, 0.0162], ["F", "4a", 0.1717, 0.0695, 0.7628], ["F", "4a", 0.1475, 0.4316, 0.2574]], "relaxed_in": "r²SCAN", "starting_structure": "a calculated one from the Open Quantum Materials Database"}, "ground_state": {"method": "r²SCAN", "program": "dft", "energy_above_hull_meV_per_atom": 49, "magnetic_order": "none"}, "notes_on_the_results": {"notes": ["r²SCAN's gap with the coupling, 1.40 eV, is well under HSE06's with spin–orbit coupling, 3.02, which can make the spin splittings many times too large.", "Without the coupling, neither edge is a threefold level that lies clear of the other bands, so no split-off energy is given.", "Spins at the valence edge: the band's two branches lie 57 meV apart. The edge lies 0.159 Å⁻¹ from the zone-boundary point k = (0, 0.5, 0), where time reversal makes them meet, and 19 meV higher than the band there. Near that point they part by 2αk, with a linear coefficient α of 0.20 eV Å along [0 1 0] and next to nothing across it. The spins keep mostly to one axis, along [0 1 0]. Their component along it makes up 100% of their squared length, with each direction of k weighted by its splitting squared. Rashba's pattern makes up 0% of the spins' squared length, with the same weights.", "Spins at the conduction edge: the band's two branches lie 9.3 meV apart. The edge lies 0.053 Å⁻¹ from Γ, where time reversal makes them meet, and 2.8 meV lower than the band there. Near Γ they part by 2αk, with a linear coefficient α of 0.09 eV Å along [0 1 0], under 0.05 along [0 0 1], and next to nothing at right angles to both. The spins point towards the point or away from it, in a radial pattern, one way where k lies along [1 0 0] and the other way where it lies across that. Their component along any one axis makes up at most 82% of their squared length, with each direction of k weighted by its splitting squared. Rashba's pattern makes up 0% of the spins' squared length, with the same weights.", "The remaining notes are on the crystal's structure and ground state.", "The crystal lies 49 meV per atom above another structure of this formula, a measured one (COD 4030430) in space group Fdd2."]}, "run_times": {"this_property": ["r²SCAN+SOC single point with band energies (20 atoms, 36 k-points, with a search for the band edges over many further k-points): 58 s on 16 vCPUs (AMD EPYC)."]}}